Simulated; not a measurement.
{"series": "Au adatoms on faces of Cu", "what_changes": "the face", "about": "These values are gathered from the members' own records, and the series may have further members that aren't given here. A pair of members is compared in the methods that have both. The methods disagree on it if two put it in opposite orders, each by more than any stated margin, and it's otherwise too close to tell if one is within that margin. Signs are counted likewise. A percentage is null where the mean size is within the margin. Agreement between methods doesn't show that they're right.", "quantities": [{"quantity": "barrier for hopping, in the easiest direction, in eV", "methods_and_checks": ["Plane-wave PAW in the DFT code. Sites and paths were searched on a learned potential that was corrected to each member's first method, and were converged in every semilocal one, while any hybrid's values are single points. A barrier for hopping is the highest saddle on the lowest route that was found from the adatom's lowest site to a copy of it, less that site's energy. On flat faces, mostly of metals, r²SCAN+rVV10's barriers have a median error of 26% against 87 measurements, which misses our mark of 20%."], "members": [{"member": "Cu(100)", "r²SCAN+rVV10": 0.602, "PBEsol": 0.615, "RPBE": 0.466}, {"member": "Cu(110)", "r²SCAN+rVV10": 0.41, "PBEsol": 0.417, "RPBE": 0.339}, {"member": "Cu(111)", "r²SCAN+rVV10": 0.063, "PBEsol": 0.063, "RPBE": 0.061}], "agreement": {"margin": 0.02, "all methods": {"on_each_member's_sign": {"agree": 3, "disagree": 0}, "on_each_pair's_order": {"agree": 3, "disagree": 0}}, "PBEsol against r²SCAN+rVV10": {"on_each_member's_sign": {"agree": 3, "disagree": 0}, "on_each_pair's_order": {"agree": 3, "disagree": 0}, "mean_difference": 0.00667, "mean_absolute_difference_as_percent_of_the_mean_size": 1.9, "mean_absolute_difference_in_changes_between_members_as_percent_of_their_mean_size": 2.4}, "RPBE against r²SCAN+rVV10": {"on_each_member's_sign": {"agree": 3, "disagree": 0}, "on_each_pair's_order": {"agree": 3, "disagree": 0}, "mean_difference": -0.0697, "mean_absolute_difference_as_percent_of_the_mean_size": 19.4, "mean_absolute_difference_in_changes_between_members_as_percent_of_their_mean_size": 24.9}}}, {"quantity": "barrier for exchange with a surface atom, in eV", "methods_and_checks": ["Plane-wave PAW in the DFT code. Sites and paths were searched on a learned potential that was corrected to each member's first method, and were converged in every semilocal one, while any hybrid's values are single points. In an exchange the adatom takes a surface atom's place, and that atom becomes the adatom. On flat faces, mostly of metals, r²SCAN+rVV10's barriers have a median error of 26% against 87 measurements, which misses our mark of 20%."], "members": [{"member": "Cu(100)", "r²SCAN+rVV10": 0.951, "PBEsol": 0.959, "RPBE": 0.836}, {"member": "Cu(110)", "r²SCAN+rVV10": 0.359, "PBEsol": 0.373, "RPBE": 0.334}], "agreement": {"margin": 0.02, "all methods": {"on_each_member's_sign": {"agree": 2, "disagree": 0}, "on_each_pair's_order": {"agree": 1, "disagree": 0}}, "PBEsol against r²SCAN+rVV10": {"on_each_member's_sign": {"agree": 2, "disagree": 0}, "on_each_pair's_order": {"agree": 1, "disagree": 0}, "mean_difference": 0.011, "mean_absolute_difference_as_percent_of_the_mean_size": 1.7, "mean_absolute_difference_in_changes_between_members_as_percent_of_their_mean_size": 1.0}, "RPBE against r²SCAN+rVV10": {"on_each_member's_sign": {"agree": 2, "disagree": 0}, "on_each_pair's_order": {"agree": 1, "disagree": 0}, "mean_difference": -0.07, "mean_absolute_difference_as_percent_of_the_mean_size": 10.7, "mean_absolute_difference_in_changes_between_members_as_percent_of_their_mean_size": 15.2}}}, {"quantity": "adsorption energy, in eV", "methods_and_checks": ["Plane-wave PAW in the DFT code. Sites and paths were searched on a learned potential that was corrected to each member's first method, and were converged in every semilocal one, while any hybrid's values are single points. An adsorption energy is from the clean slab and the free atom, and is negative where the atom binds. Against 26 measured adsorption energies of metal atoms, nearly all on metals, r²SCAN+rVV10's median error is 26% (0.53 eV; always guessing the measured median gives 15%), and it binds too strongly in 21. That misses our mark of 10%."], "members": [{"member": "Cu(100)", "r²SCAN+rVV10": -3.777, "PBEsol": -3.65, "RPBE": -2.664}, {"member": "Cu(110)", "r²SCAN+rVV10": -4.029, "PBEsol": -3.921, "RPBE": -2.838}, {"member": "Cu(111)", "r²SCAN+rVV10": -3.461, "PBEsol": -3.322, "RPBE": -2.457}], "agreement": {"margin": 0.02, "all methods": {"on_each_member's_sign": {"agree": 3, "disagree": 0}, "on_each_pair's_order": {"agree": 3, "disagree": 0}}, "PBEsol against r²SCAN+rVV10": {"on_each_member's_sign": {"agree": 3, "disagree": 0}, "on_each_pair's_order": {"agree": 3, "disagree": 0}, "mean_difference": 0.125, "mean_absolute_difference_as_percent_of_the_mean_size": 3.3, "mean_absolute_difference_in_changes_between_members_as_percent_of_their_mean_size": 5.5}, "RPBE against r²SCAN+rVV10": {"on_each_member's_sign": {"agree": 3, "disagree": 0}, "on_each_pair's_order": {"agree": 3, "disagree": 0}, "mean_difference": 1.1, "mean_absolute_difference_as_percent_of_the_mean_size": 29.4, "mean_absolute_difference_in_changes_between_members_as_percent_of_their_mean_size": 32.9}}}]}